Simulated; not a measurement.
{"formula": "Eu3Al2As4", "space_group": "C2/c", "property": "band gap", "method": {"name": "HSE06, without phonons or spin–orbit coupling", "program": "our DFT code", "known_error": "In our tests on three rock-salt chalcogenides of divalent europium, HSE06's gap was 1 to 1.5 eV narrower than the measured one, and we have no test on its other compounds."}, "notes": ["With divalent europium this gap depends on the code: VASP's is usually about 0.3 eV narrower than our DFT code's.", "HSE06 with spin–orbit coupling isn't set up here for magnets.", "The remaining notes are on the crystal's structure and ground state.", "r²SCAN can make the volume of a compound of divalent Eu 5% too small."], "caution": "The crystal's structure or ground state is in some doubt; see the notes after the results.", "values": {"band_gap_eV": 0.84, "gap_type": "direct", "valence_top_at": "Γ", "conduction_bottom_at": "Γ", "least_direct_gap_eV": 0.84, "band_gap_with_spin_orbit_eV": null}, "structure": {"cell": {"a": 13.251, "b": 10.296, "c": 6.667, "beta": 90.59}, "sites": [["Eu", "4e", 0, 0.0983, 0.25], ["Eu", "8f", 0.1204, 0.3722, 0.9689], ["Al", "8f", 0.2049, 0.1243, 0.5849], ["As", "8f", 0.1131, 0.3267, 0.4749], ["As", "8f", 0.1569, 0.0857, 0.9339]], "relaxed_in": "r²SCAN+rVV10", "starting_structure": "a calculated one from the Materials Project"}, "ground_state": {"method": "r²SCAN+rVV10", "program": "our DFT code", "energy_above_hull_meV_per_atom": 0, "band_gap_eV": 0.0, "magnetic_order": "ferromagnetic"}, "notes_on_the_results": {"notes": ["Both edges belong to the majority spin.", "The structure was relaxed as a metal's, since r²SCAN+rVV10 leaves it no gap.", "The remaining notes are on the crystal's structure and ground state.", "r²SCAN puts europium's filled 4f states too high, which often closes a gap, and then makes its magnetic order unreliable. In that functional the crystal's electrons nearly fill whole bands, so the real one may well be a semiconductor.", "r²SCAN+rVV10 can choose the wrong magnetic order in a metal."]}, "run_times": {"this_property": ["Our DFT code, HSE06 single point with band energies, 3 runs (18 atoms, 36 k-points, spin-polarised): from 71 s (bands at 4 k-points) to 93 s (bands at 9 k-points) on 32 vCPUs (AMD EPYC), summing to 4.2 min.", "Our DFT code, PBEsol+U single point, 2 runs (18 atoms, 9 k-points, spin-polarised): 12 s each on 4 vCPUs (AMD EPYC).", "Our DFT code, PBEsol+U search for the lowest filling of the orbitals (18 atoms, 9 k-points, spin-polarised, light settings): 66 s on 4 vCPUs (AMD EPYC).", "Together these used 2.3 vCPU-hours."]}}